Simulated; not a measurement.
{"formula": "C10H17NO", "space_group": "P-1", "property": "electric field gradients and quadrupole couplings", "method": {"name": "r²SCAN+rVV10", "program": "dft", "known_error": "In our tests on 74 crystals, 83 quadrupole couplings of various elements lay typically 10% from the measured ones, and within 25% four times in five, though small ones can be far off."}, "notes": ["The gradients are for atoms at rest. Vzz is the tensor's principal value of largest size. A coupling is the size of eQVzz/h, for the isotope's tabulated quadrupole moment Q (Stone, IAEA, INDC(NDS)-0833, 2021). A site's number counts its element's sites in the structure's order.", "Our tests had no ²H, and no ¹⁴N in a molecule. Where water or a CH₃, NH₃ or NH₄ group turns, a measured coupling is an average, and can be far smaller.", "The remaining notes are on the crystal's structure and ground state.", "In a crystal of molecules, the gap in r²SCAN+rVV10 was typically 35 to 45% narrower than by G₀W₀ in our tests."], "caution": "Some of these results are doubtful; see the notes after them.", "values": {"sites": {"C1": {"Vzz_1e21_V_per_m2": -0.39, "asymmetry": 0.79}, "C2": {"Vzz_1e21_V_per_m2": 1.62, "asymmetry": 0.97}, "C3": {"Vzz_1e21_V_per_m2": 3.18, "asymmetry": 0.35}, "C4": {"Vzz_1e21_V_per_m2": 0.56, "asymmetry": 0.49}, "C5": {"Vzz_1e21_V_per_m2": 0.69, "asymmetry": 0.05}, "C6": {"Vzz_1e21_V_per_m2": 2.67, "asymmetry": 0.43}, "C7": {"Vzz_1e21_V_per_m2": -0.39, "asymmetry": 0.84}, "C8": {"Vzz_1e21_V_per_m2": 0.61, "asymmetry": 0.46}, "C9": {"Vzz_1e21_V_per_m2": -0.48, "asymmetry": 0.69}, "C10": {"Vzz_1e21_V_per_m2": 0.77, "asymmetry": 0.63}, "H1": {"Vzz_1e21_V_per_m2": 2.73, "asymmetry": 0.02, "isotope": "2H", "quadrupole_coupling_size_MHz": 0.188, "highest_NQR_line_MHz": 0.142}, "H2": {"Vzz_1e21_V_per_m2": 2.81, "asymmetry": 0.03, "isotope": "2H", "quadrupole_coupling_size_MHz": 0.194, "highest_NQR_line_MHz": 0.147}, "H3": {"Vzz_1e21_V_per_m2": 2.73, "asymmetry": 0.02, "isotope": "2H", "quadrupole_coupling_size_MHz": 0.189, "highest_NQR_line_MHz": 0.142}, "H4": {"Vzz_1e21_V_per_m2": 2.88, "asymmetry": 0.05, "isotope": "2H", "quadrupole_coupling_size_MHz": 0.199, "highest_NQR_line_MHz": 0.152}, "H5": {"Vzz_1e21_V_per_m2": 2.76, "asymmetry": 0.07, "isotope": "2H", "quadrupole_coupling_size_MHz": 0.191, "highest_NQR_line_MHz": 0.146}, "H6": {"Vzz_1e21_V_per_m2": 2.71, "asymmetry": 0.02, "isotope": "2H", "quadrupole_coupling_size_MHz": 0.187, "highest_NQR_line_MHz": 0.141}, "H7": {"Vzz_1e21_V_per_m2": 2.77, "asymmetry": 0.03, "isotope": "2H", "quadrupole_coupling_size_MHz": 0.192, "highest_NQR_line_MHz": 0.145}, "H8": {"Vzz_1e21_V_per_m2": 2.87, "asymmetry": 0.03, "isotope": "2H", "quadrupole_coupling_size_MHz": 0.198, "highest_NQR_line_MHz": 0.15}, "H9": {"Vzz_1e21_V_per_m2": 2.77, "asymmetry": 0.01, "isotope": "2H", "quadrupole_coupling_size_MHz": 0.191, "highest_NQR_line_MHz": 0.144}, "H10": {"Vzz_1e21_V_per_m2": 2.64, "asymmetry": 0.03, "isotope": "2H", "quadrupole_coupling_size_MHz": 0.183, "highest_NQR_line_MHz": 0.138}, "H11": {"Vzz_1e21_V_per_m2": 2.74, "asymmetry": 0.03, "isotope": "2H", "quadrupole_coupling_size_MHz": 0.189, "highest_NQR_line_MHz": 0.143}, "H12": {"Vzz_1e21_V_per_m2": 2.78, "asymmetry": 0.04, "isotope": "2H", "quadrupole_coupling_size_MHz": 0.192, "highest_NQR_line_MHz": 0.146}, "H13": {"Vzz_1e21_V_per_m2": 2.79, "asymmetry": 0.03, "isotope": "2H", "quadrupole_coupling_size_MHz": 0.193, "highest_NQR_line_MHz": 0.146}, "H14": {"Vzz_1e21_V_per_m2": 2.68, "asymmetry": 0.04, "isotope": "2H", "quadrupole_coupling_size_MHz": 0.186, "highest_NQR_line_MHz": 0.141}, "H15": {"Vzz_1e21_V_per_m2": 2.74, "asymmetry": 0.03, "isotope": "2H", "quadrupole_coupling_size_MHz": 0.189, "highest_NQR_line_MHz": 0.143}, "H16": {"Vzz_1e21_V_per_m2": 2.83, "asymmetry": 0.03, "isotope": "2H", "quadrupole_coupling_size_MHz": 0.195, "highest_NQR_line_MHz": 0.148}, "H17": {"Vzz_1e21_V_per_m2": 2.87, "asymmetry": 0.25, "isotope": "2H", "quadrupole_coupling_size_MHz": 0.198, "highest_NQR_line_MHz": 0.161}, "O": {"Vzz_1e21_V_per_m2": 20.3, "asymmetry": 0.69, "isotope": "17O", "quadrupole_coupling_size_MHz": 12.6, "highest_NQR_line_MHz": 3.49}, "N": {"Vzz_1e21_V_per_m2": -10.1, "asymmetry": 0.87, "Vzz_axis": "at 32° to its shortest bond (to C)", "isotope": "14N", "quadrupole_coupling_size_MHz": 4.97, "highest_NQR_line_MHz": 4.82}}}, "structure": {"cell": {"a": 7.562, "b": 7.456, "c": 8.779, "alpha": 80.22, "beta": 75.27, "gamma": 70.3}, "sites": [["C", "2i", 0.0031, 0.0662, 0.2604], ["C", "2i", 0.0492, 0.3879, 0.2562], ["C", "2i", 0.1364, 0.5468, 0.6645], ["C", "2i", 0.1364, 0.1905, 0.193], ["C", "2i", 0.1681, 0.2096, 0.0118], ["C", "2i", 0.1667, 0.5138, 0.2302], ["C", "2i", 0.2068, 0.8258, 0.7381], ["C", "2i", 0.2325, 0.3535, 0.6037], ["C", "2i", 0.2736, 0.6609, 0.6356], ["C", "2i", 0.3291, 0.0833, 0.2418], ["H", "2i", 0.0185, 0.0093, 0.3817], ["H", "2i", 0.0311, 0.2633, 0.9743], ["H", "2i", 0.0543, 0.9431, 0.1906], ["H", "2i", 0.1369, 0.2749, 0.5982], ["H", "2i", 0.1185, 0.6335, 0.3023], ["H", "2i", 0.2269, 0.7702, 0.8585], ["H", "2i", 0.247, 0.0695, 0.9678], ["H", "2i", 0.2489, 0.3084, 0.9559], ["H", "2i", 0.2951, 0.9212, 0.694], ["H", "2i", 0.2976, 0.7137, 0.5093], ["H", "2i", 0.332, 0.2649, 0.6785], ["H", "2i", 0.3206, 0.3675, 0.4852], ["H", "2i", 0.3127, 0.0757, 0.37], ["H", "2i", 0.4131, 0.5626, 0.6536], ["H", "2i", 0.3785, 0.9375, 0.2077], ["H", "2i", 0.439, 0.1516, 0.1852], ["H", "2i", 0.5142, 0.6169, 0.0395], ["O", "2i", 0.4033, 0.641, 0.1307], ["N", "2i", 0.3244, 0.4972, 0.1269]], "relaxed_in": "r²SCAN+rVV10", "starting_structure": "a measured one from the Crystallography Open Database"}, "ground_state": {"method": "r²SCAN+rVV10", "program": "dft", "energy_above_hull_meV_per_atom": 164, "magnetic_order": "none"}, "notes_on_the_results": {"notes": ["By Löwdin's projections, N's p orbital along the axis of Vzz holds 1.50 electrons, and the two across it 1.08 each on average. These counts move charge from anions to cations, so they compare only between sites with like neighbours, and to about 0.03 electron. In our tests such counts followed large changes of a gradient, but not always those of about 10%.", "Where the asymmetry is near 1, Vzz's sign and axis say little.", "The remaining notes are on the crystal's structure and ground state.", "Its volume ends 10% smaller than in the measured structure from which it began. The calculation leaves out thermal and zero-point expansion."]}, "run_times": {"this_property": ["r²SCAN+rVV10 single point with electric field gradients (58 atoms, 100 k-points): 20 s on 16 vCPUs (Intel Xeon).", "r²SCAN+rVV10 single point (58 atoms, 100 k-points): 37 s on 16 vCPUs (Intel Xeon).", "Together these used 15 vCPU-minutes."]}}